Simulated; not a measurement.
{"formula": "Al7BN8", "space_group": "Cm", "property": "pair of antisites", "of": {"defect": "Al and B on each other's sites", "charge": 0}, "method": {"name": "r²SCAN supercell, relaxed in a fixed cell", "program": "dft", "known_error": "It wasn't checked against measurement; in seven tests a larger cell changed it by up to 0.34 eV, and may change it by more where the two atoms aren't neighbours or leave their sites."}, "notes": ["Two nearby atoms of unlike elements, from among Al and B, were exchanged in a supercell of 96 atoms that repeats every 10.6 Å, and all atoms were relaxed in the fixed cell.", "Only the neutral defect was calculated, though in a crystal with a gap a charged one may cost less.", "An element's sites are numbered in the order in which the structure lists them.", "The remaining notes are on the crystal's structure and ground state.", "The gap in r²SCAN is typically 20 to 30% too narrow, by our tests."], "caution": "Some of these results are doubtful; see the notes after them.", "values": {"energy_to_exchange_two_nearby_atoms_eV": -0.96}, "structure": {"cell": {"a": 9.765, "b": 6.091, "c": 7.182, "beta": 132.7}, "sites": [["Al", "2a", 0, 0, 0], ["Al", "2a", 0.0951, 0, 0.6771], ["Al", "2a", 0.5158, 0, 0.004], ["Al", "4b", 0.2637, 0.2519, 0.5113], ["Al", "4b", 0.3422, 0.2446, 0.1726], ["B", "2a", 0.5887, 0, 0.6741], ["N", "2a", 0.3235, 0, 0.0039], ["N", "2a", 0.4203, 0, 0.6709], ["N", "2a", 0.7938, 0, 0.9766], ["N", "2a", 0.9055, 0, 0.6749], ["N", "4b", 0.0727, 0.2707, 0.5221], ["N", "4b", 0.1504, 0.2458, 0.1743]], "relaxed_in": "r²SCAN", "starting_structure": "an ordered model of a disordered alloy, made by putting other elements into a structure from the Materials Project or the Crystallography Open Database and relaxing it with the learned potential PET-OMat"}, "ground_state": {"method": "r²SCAN", "program": "dft", "energy_above_hull_meV_per_atom": 136, "magnetic_order": "none"}, "notes_on_the_results": {"notes": ["The cheapest pair is Al3–B (2.90 Å), whose exchange takes −0.96 eV. Since that is below zero, the crystal is lower with some atoms exchanged than in this order.", "The mean distance to the atoms that were nearest to each site goes from 1.87 to 1.65 Å with B on Al3's site (4 N) and from 1.68 to 1.92 Å with Al on B's site (4 N). The only distance that shortens by 0.4 Å or more, to under 3.6 Å, is N–N, from 3.11 to 2.66 Å.", "The crystal's gap in r²SCAN is 4.34 eV, and the swap leaves no level deep in it, and no free electrons or holes.", "A learned potential (PET-OMat) gave DFT its first guesses, and found no other low minimum by pushing the atoms around this pair, leaving aside any in which it goes back. Also relaxed: Al1–B (2.98 Å), 0.01 eV higher; Al2–B (3.05 Å), 0.04 eV higher; Al4–B (2.96 Å), 0.16 eV higher; Al4–B (3.05 Å), 0.17 eV higher; Al5–B (3.06 Å), 0.39 eV higher; Al5–B (3.04 Å), 0.39 eV higher."]}, "run_times": {"this_property": ["The learned potential PET-OMat, relaxations of a supercell with an antisite pair (96 atoms, 7 defect positions): 47 s on 16 vCPUs (AMD EPYC).", "r²SCAN relaxation in a fixed cell, 8 runs (96 atoms, 8 k-points): from 21 s to 38 s (both of those: 5 steps) on 16 vCPUs, summing to 3.4 min.", "r²SCAN single point, 17 runs (96 atoms): from 27 s (8 k-points, spin-polarised) to 43 s (3×3×3 k-mesh) on 16 vCPUs (AMD EPYC), summing to 9.4 min.", "r²SCAN single point, 2 runs (16 atoms): 10 s (48 k-points) and 18 s (162 k-points) on 4 vCPUs (AMD EPYC).", "Together these used 3.7 vCPU-hours.", "Its runs, timed or not, include those on the perfect crystal."]}}